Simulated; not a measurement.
{"formula": "K7Ta(SO4)6", "space_group": "R-3", "property": "band gap", "method": {"name": "HSE06, without phonons or spin–orbit coupling, but for the values that name the coupling", "program": "dft"}, "notes": ["The change that spin–orbit coupling makes to the gap is from HSE06 made self-consistent with it.", "Coordinates of k are in the reciprocal axes of the conventional cell."], "values": {"band_gap_eV": 5.32, "gap_type": "direct", "valence_top_at": "zone-boundary point k = (0.5, 0.5, 0)", "conduction_bottom_at": "zone-boundary point k = (0.5, 0.5, 0)", "least_direct_gap_eV": 5.32, "band_gap_with_spin_orbit_eV": 5.19, "gap_type_with_spin_orbit": "indirect, but nearly direct", "least_direct_gap_with_spin_orbit_eV": 5.21}, "structure": {"cell": {"a": 15.257, "c": 9.233}, "sites": [["K", "3a", 0, 0, 0], ["K", "18f", 0.0639, 0.2834, 0.1149], ["Ta", "3b", 0, 0, 0.5], ["S", "18f", 0.0335, 0.1914, 0.7243], ["O", "18f", -0.0109, 0.1528, 0.8671], ["O", "18f", -0.0044, 0.7385, 0.3352], ["O", "18f", 0.0153, 0.9028, 0.3779], ["O", "18f", 0.1028, 0.5784, 0.389]], "relaxed_in": "r²SCAN", "starting_structure": "a measured one from the Crystallography Open Database"}, "ground_state": {"method": "r²SCAN", "program": "dft", "energy_above_hull_meV_per_atom": 0, "band_gap_eV": 4.15, "band_gap_with_spin_orbit_eV": 4.02, "magnetic_order": "none"}, "notes_on_the_results": {"notes": ["The conduction bands are as low at the zone-boundary point k = (0, 1, 0.5), to within 0.01 eV."], "on_the_method": {"known_error": "In our tests on 35 oxides of early transition metals to which it gave over 4 eV, HSE06's gap was always wider than the measured one, mostly an edge of absorption, by 1.0 eV on average."}}, "run_times": {"this_property": ["HSE06 single point (38 atoms, 2×2×2 k-mesh): 16 s on 16 vCPUs (AMD EPYC).", "HSE06 single point with band energies (38 atoms, 2×2×2 k-mesh, bands at 1 k-point): 26 s on 16 vCPUs (AMD EPYC).", "HSE06+SOC single point with band energies (38 atoms, 2×2×2 k-mesh, bands at 1 k-point): 2.4 min on 32 vCPUs (AMD EPYC).", "Together these used 89 vCPU-minutes."]}}